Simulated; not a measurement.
{"formula": "MgMn2RuC", "space_group": "P4/mmm", "property": "plasma frequency and Fermi velocity", "method": {"name": "r²SCAN", "program": "The DFT code and BoltzTraP2 26.3.1", "known_error": "In our tests on 28 metals, its plasma frequencies missed the measured ones by 13% in the median and were mostly too high, most of all in the magnets Fe and FeSn, at 1.7 and 2.6 times the measured."}, "notes": ["BoltzTraP2 interpolated the bands from 160 irreducible k-points. The sums over the Fermi surface are at 300 K, without spin–orbit coupling. The plasma frequency is Drude's, unscreened. All electrons are taken to have one mean free path λ, which isn't calculated. Correlations that make electrons heavier are left out.", "These are the figures of the magnetic order that is given, and can change much with that order.", "The remaining notes are on the crystal's structure and ground state.", "r²SCAN can give a metal moments that are too large, or that the real one lacks, and can choose the wrong order.", "r²SCAN's large moments on Mn made several metals' volumes over 5% too large in our tests."], "structure": {"cell": {"a": 4.04, "c": 4.029}, "sites": [["Mg", "1a", 0, 0, 0], ["Mn", "2e", 0, 0.5, 0.5], ["Ru", "1c", 0.5, 0.5, 0], ["C", "1d", 0.5, 0.5, 0.5]], "relaxed_in": "r²SCAN", "starting_structure": "a calculated one from the Alexandria database"}, "values": {"plasma_frequency_eV": 3.49, "rms_fermi_velocity_1e5_m_per_s": 4.37, "resistivity_times_mean_free_path_1e-16_ohm_m2": 18.7, "lowest_plasma_frequency_eV": 3.25, "highest_plasma_frequency_eV": 3.6, "resistivity_times_mean_free_path_along_best_axis_1e-16_ohm_m2": 17.6, "resistivity_times_mean_free_path_along_worst_axis_1e-16_ohm_m2": 21.2}, "ground_state": {"method": "r²SCAN", "program": "dft", "energy_above_hull_meV_per_atom": 0, "magnetic_order": "antiferromagnetic"}, "notes_on_the_results": {"notes": ["The plasma frequency is 3.60 eV in the ab plane and 3.25 along c, with a root mean square of 3.49. On their own k-mesh, these sums have 0.32 states per eV and atom at the Fermi level.", "The resistivity times λ is 17.6 × 10⁻¹⁶ Ω m² in the ab plane and 21.2 along c, with a harmonic mean of 18.7."]}, "run_times": {"this_property": ["r²SCAN single point with band energies, 3 runs (10 atoms, 648 k-points, spin-polarised): from 13 s (bands at 65 k-points) to 39 s (bands at 320 k-points) on 16 vCPUs (Intel Xeon), summing to 77 s.", "BoltzTraP2, band interpolation and Boltzmann transport, 2 runs (10 atoms, 10 bands): 8 s (65 irreducible k-points) and 8 s (160 irreducible k-points) on 4 vCPUs (AMD EPYC).", "Together these used 22 vCPU-minutes."]}}